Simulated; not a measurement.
{"formula": "Cs2MnI5", "space_group": "P4/mmm", "property": "electric field gradients and quadrupole couplings", "method": {"name": "r²SCAN+U+rVV10 (U = 1.7 eV on Mn)", "program": "dft", "known_error": "In our tests on 74 crystals, none a known magnet or with a U, 83 quadrupole couplings lay typically 10% from the measured ones, but small ones can be far off, and in four salts with nearly degenerate d orbitals Fe's Mössbauer splittings were mostly 1.6 to 3 times too large."}, "notes": ["The gradients are for atoms at rest. Vzz is the tensor's principal value of largest size. A coupling is the size of eQVzz/h, for the isotope's tabulated quadrupole moment Q (Stone, IAEA, INDC(NDS)-0833, 2021). A site's number counts its element's sites in the structure's order.", "Spin–orbit coupling is left out, which can move the gradients at and beside I. In our tests it moved some heavy elements' by next to nothing, and Bi's in Bi₂Se₃ by over half.", "The gradients are those of the magnetic state, whose order, uneven filling of the orbitals or slight distortion can give a site a gradient or an asymmetry that the structure's symmetry forbids. Where it makes a site's atoms differ, the largest is given. An NQR line leaves out the hyperfine field of that order, which would split it.", "The remaining notes are on the crystal's structure and ground state.", "r²SCAN+U+rVV10 can choose the wrong magnetic order, or give one to a crystal that really has none."], "caution": "Some of these results are doubtful; see the notes after them.", "structure": {"cell": {"a": 7.944, "c": 5.752}, "sites": [["Cs", "2e", 0, 0.5, 0.5], ["Mn", "1a", 0, 0, 0], ["I", "1b", 0, 0, 0.5], ["I", "4j", 0.2498, 0.2498, 0]], "relaxed_in": "r²SCAN+U+rVV10 (U = 1.7 eV on Mn)", "starting_structure": "a calculated one, made by putting other elements into a structure from the Materials Project or the Crystallography Open Database and relaxing it with the learned potential PET-OMat"}, "values": {"sites": {"Cs": {"Vzz_1e21_V_per_m2": 4.04, "asymmetry": 0.28, "isotope": "133Cs", "quadrupole_coupling_size_MHz": 0.335, "highest_NQR_line_MHz": 0.071}, "Mn": {"Vzz_1e21_V_per_m2": 2.34, "asymmetry": 0.0, "isotope": "55Mn", "quadrupole_coupling_size_MHz": 18.7, "highest_NQR_line_MHz": 5.6}, "I1": {"Vzz_1e21_V_per_m2": 44.7, "asymmetry": 0.0, "Vzz_axis": "along c (towards a neighbouring Mn)", "isotope": "127I", "quadrupole_coupling_size_MHz": 743, "highest_NQR_line_MHz": 223}, "I2": {"Vzz_1e21_V_per_m2": 38.2, "asymmetry": 0.07, "Vzz_axis": "at right angles to c (towards a neighbouring Mn)", "isotope": "127I", "quadrupole_coupling_size_MHz": 635, "highest_NQR_line_MHz": 190}}}, "ground_state": {"method": "r²SCAN+U+rVV10", "program": "dft", "energy_above_hull_meV_per_atom": 75, "magnetic_order": "ferromagnetic"}, "notes_on_the_results": {"notes": ["By Löwdin's projections, I1's p orbital along the axis of Vzz holds 1.68 electrons, and the two across it 1.86 each on average; I2's p orbital along the axis of Vzz holds 1.66 electrons, and the two across it 1.84 each on average. These counts move charge from anions to cations, so they compare only between sites with like neighbours, and to about 0.03 electron. In our tests an imbalance of under 0.2 electron followed the gradient poorly.", "At Cs and Mn, a coarser mesh of k-points may change the gradient by up to a quarter, or by 0.04 × 10²¹ V/m² where it is small.", "The remaining notes are on the crystal's structure and ground state.", "The electrons with a U may settle in several states, and this is the lowest that a search found in this cell.", "The crystal comes out as a metal with its U, which suits insulators: a U favours moments, and an order of charges or orbitals that would open a gap can be missed."]}, "run_times": {"this_property": ["r²SCAN+U+rVV10 single point with electric field gradients, 2 runs (8 atoms, spin-polarised): 28 s (504 k-points) and 93 s (1,134 k-points) on 16 vCPUs.", "r²SCAN+U+rVV10 single point (8 atoms, 400 k-points, spin-polarised): 70 s on 16 vCPUs (Intel Xeon).", "Together these used 51 vCPU-minutes."]}}